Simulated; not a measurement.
{"formula": "K3DyV2O8", "space_group": "P-3m1", "property": "band gap under pressure", "method": {"name": "r²SCAN, from cells of slightly less and more volume with the shape and atoms relaxed, at 0 K", "program": "our DFT code", "known_error": "In our tests of r²SCAN on nine mostly stiff crystals without moments, the gap's dE/d ln V was on average 1.0 eV from the measured one and its dE/dP 7 meV per GPa, though a soft crystal's error per GPa can be many times that; none of those tests used our PAW files with 4f in the core."}, "notes": ["With 4f held in the core, the band edges are those of the other electrons, and the real crystal may have a 4f level between them.", "The remaining notes are on the crystal's structure and ground state.", "Dy is calculated as trivalent, with its 4f electrons held in the core, so their moment and levels are left out. Its PAW file is pslibrary's, regenerated with an added f projector that was set by agreement with VASP.", "The gap in r²SCAN is usually too narrow, but the 4f levels that are left out, above all Pr's and Tb's, can really lie inside a wide gap, and make the real one narrower still."], "caution": "Some of these results are doubtful; see the notes after them.", "structure": {"cell": {"a": 5.918, "c": 7.52}, "sites": [["K", "1a", 0, 0, 0], ["K", "2d", "1/3", "2/3", 0.3182], ["Dy", "1b", 0, 0, 0.5], ["V", "2d", "1/3", "2/3", 0.7609], ["O", "2d", "1/3", "2/3", 0.9796], ["O", "6i", 0.1751, 0.8249, 0.679]], "relaxed_in": "r²SCAN", "starting_structure": "a calculated one from the Open Quantum Materials Database"}, "values": {"gap_slope_with_pressure_meV_per_GPa": 8.4, "gap_slope_with_log_volume_eV": -0.41, "least_direct_gap_slope_with_log_volume_eV": -0.38, "hydrostatic_bulk_modulus_GPa": 48.8}, "ground_state": {"method": "r²SCAN", "program": "our DFT code", "energy_above_hull_meV_per_atom": 6, "band_gap_eV": 3.8, "magnetic_order_without_4f_moments": "none"}, "notes_on_the_results": {"notes": ["With 2% less and more volume (steps of 0.02 in ln V), and the shape and atoms relaxed, the pressure changes by +1.03 and −0.93 GPa, which is a bulk modulus of 48.8 GPa. Each 1% of volume changes a by 0.27% and c by 0.47%.", "The r²SCAN gap changes by +9 meV when squeezed and by −7 meV when stretched, so dE/d ln V is −0.41 eV and dE/dP is 8.4 meV per GPa.", "The least direct gap changes by +8 meV when squeezed and by −7 meV when stretched, so its dE/d ln V is −0.38 eV and its dE/dP is 7.8 meV per GPa.", "Its elastic constants didn't settle whether the structure is mechanically stable, and these results are for it with its symmetry kept.", "A slope of under 1 eV in the volume is within the method's error, so even its sign is unsure.", "The remaining notes are on the crystal's structure and ground state.", "The crystal lies 6 meV per atom above another structure of this formula, one built by analogy with a form of K₃NdV₂O₈, in space group P2_1/m."]}, "run_times": {"this_property": ["Our DFT code, r²SCAN relaxation in a fixed cell, 7 runs (14 atoms, 240 k-points): from 9 s (1 step) to 18 s (6 steps) on 16 vCPUs (AMD EPYC), summing to 86 s.", "Our DFT code, r²SCAN single point with band energies, 3 runs (14 atoms, 48 k-points, bands at 36 k-points): 13 s each on 4 vCPUs (AMD EPYC), summing to 39 s.", "Together these used 26 vCPU-minutes."]}}